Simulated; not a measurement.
{"formula": "Sb4Se3S3", "space_group": "P2_1/m", "property": "Seebeck coefficient against doping and temperature", "of": {"carriers": "holes"}, "method": {"name": "Boltzmann equation at a constant relaxation time, on r²SCAN's bands with spin–orbit coupling and without rVV10", "program": "The DFT code and BoltzTraP2 26.3.1", "known_error": "In our only tests with gaps over 1 eV in r²SCAN, on three oxides and TiCoSb, whose gaps reach 2.2 eV, it fell short of all 14 measured coefficients, typically by a third. Our checks add no k-points between the lines that a note describes, so a value can occasionally be off by several times what they show, above all where many bands cross near an edge, as in a supercell."}, "notes": ["Each mass is that of one parabolic band with as many holes and the same conductivity or Seebeck coefficient. Those are of the holes alone, and count the undoped crystal's own among them.", "The values without an axis are for grains of all orientations side by side. In so low a symmetry the axes are the conductivity's principal ones, which are found anew at each doping and temperature.", "While one sign of carrier conducts, the coefficient depends on how the relaxation time changes with energy, and not on its length. The second set of values has scattering in proportion to the density of states, which in doped crystals missed measurements by more, nearly always falling short, and sometimes had the wrong sign.", "Doping only moves the Fermi level in the static crystal's bands, which is crude at 10²¹ per cm³. Phonon drag and polarons are left out, and whether the crystal can be so doped or so heated isn't calculated.", "The remaining notes are on the crystal's structure and ground state.", "Without spin–orbit coupling, a narrow gap in r²SCAN+rVV10 of a compound of Sb, Te, Hg or Tl can be too wide as well as too narrow."], "caution": "Some of these results are doubtful; see the notes after them.", "structure": {"cell": {"a": 11.366, "b": 3.913, "c": 11.876, "beta": 91}, "sites": [["Sb", "2e", 0.0246, 0.25, 0.3555], ["Sb", "2e", 0.4655, 0.25, 0.858], ["Sb", "2e", 0.6762, 0.25, 0.5312], ["Sb", "2e", 0.8296, 0.25, 0.0269], ["Se", "2e", 0.443, 0.25, 0.3698], ["Se", "2e", 0.697, 0.25, 0.2094], ["Se", "2e", 0.817, 0.25, 0.7128], ["S", "2e", 0.0586, 0.25, 0.8836], ["S", "2e", 0.1237, 0.25, 0.5415], ["S", "2e", 0.3784, 0.25, 0.0462]], "relaxed_in": "r²SCAN+rVV10", "starting_structure": "an ordered model of a disordered alloy, made by putting other elements into a structure from the Materials Project or the Crystallography Open Database and relaxing it with the learned potential PET-OMat"}, "values": {"net_doping_per_cm3": [1e+18, 1e+19, 1e+20, 1e+21], "seebeck_coefficient_microvolt_per_K": {"300 K": [560, 363, 179, 55], "600 K": [665, 467, 274, 117], "900 K": [577, 531, 338, 164]}, "seebeck_coefficient_with_scattering_by_density_of_states_microvolt_per_K": {"300 K": [497, 300, 117, 19], "600 K": [594, 396, 204, 59], "900 K": [228, 454, 265, 100]}, "seebeck_coefficient_by_axis_microvolt_per_K": {"best conducting": {"300 K": [540, 344, 160, 80], "600 K": [708, 510, 314, 138], "900 K": [523, 559, 365, 178]}, "second": {"300 K": [604, 407, 221, 27], "600 K": [636, 438, 245, 90], "900 K": [635, 505, 311, 147]}, "third": {"300 K": [543, 345, 154, 10], "600 K": [627, 429, 235, 87], "900 K": [644, 498, 303, 144]}}, "conductivity_over_relaxation_time_1e18_per_ohm_m_s": {"300 K": [0.022, 0.22, 2.0, 11], "600 K": [0.015, 0.15, 1.4, 11], "900 K": [0.014, 0.12, 1.2, 9.8]}, "conductivity_over_relaxation_time_by_axis_1e18_per_ohm_m_s": {"best conducting": {"300 K": [0.032, 0.31, 2.6, 19], "600 K": [0.019, 0.19, 1.9, 18], "900 K": [0.022, 0.18, 1.8, 17]}, "second": {"300 K": [0.02, 0.2, 2.0, 11], "600 K": [0.018, 0.18, 1.6, 9.5], "900 K": [0.013, 0.12, 1.2, 8.5]}, "third": {"300 K": [0.016, 0.16, 1.4, 4.1], "600 K": [0.0086, 0.085, 0.78, 4.0], "900 K": [0.006, 0.057, 0.54, 3.8]}}, "undoped_seebeck_coefficient_microvolt_per_K": {"600 K": -580, "900 K": -426}, "undoped_seebeck_coefficient_with_scattering_by_density_of_states_microvolt_per_K": {"600 K": -883, "900 K": -623}, "undoped_seebeck_coefficient_by_axis_microvolt_per_K": {"best conducting": {"600 K": -788, "900 K": -530}, "second": {"600 K": -67, "900 K": -154}, "third": {"600 K": 84, "900 K": -38}}, "undoped_conductivity_over_relaxation_time_1e18_per_ohm_m_s": {"600 K": 0.00015, "900 K": 0.0097}, "undoped_conductivity_over_relaxation_time_by_axis_1e18_per_ohm_m_s": {"best conducting": {"600 K": 0.00032, "900 K": 0.022}, "second": {"600 K": 8.3e-05, "900 K": 0.0053}, "third": {"600 K": 3.5e-05, "900 K": 0.0021}}, "undoped_carriers_of_each_sign_per_cm3": {"600 K": 2100000000000000.0, "900 K": 1.7e+17}, "fermi_level_below_the_valence_band_top_eV": {"300 K": [-0.11, -0.05, 0.02, 0.15], "600 K": [-0.28, -0.16, -0.04, 0.13], "900 K": [-0.48, -0.3, -0.12, 0.09]}, "conductivity_mass_in_electron_masses": {"300 K": [1.3, 1.3, 1.4, 2.5], "600 K": [1.8, 1.9, 1.9, 2.7], "900 K": [2.3, 2.4, 2.4, 2.9]}, "seebeck_mass_in_electron_masses": {"300 K": [1.7, 1.7, 1.7, 1.9], "600 K": [1.9, 1.9, 1.9, 2.2], "900 K": [2.1, 2.1, 2.1, 2.3]}, "highest_power_factor_over_relaxation_time_1e10_W_per_m_K2_s": {"300 K": 6.6, "600 K": 15, "900 K": 26}, "doping_at_that_power_factor_per_cm3": {"300 K": 1e+20, "600 K": 5e+20, "900 K": 1e+21}, "seebeck_coefficient_at_that_power_factor_microvolt_per_K": {"300 K": 155, "600 K": 151, "900 K": 164}, "gap_of_these_bands_eV": 1.14}, "ground_state": {"method": "r²SCAN+rVV10", "program": "dft", "energy_above_hull_meV_per_atom": 1, "magnetic_order": "none"}, "notes_on_the_results": {"notes": ["The undoped crystal's own electrons and holes change the coefficient by 10 μV/K or more up to 10¹⁸ per cm³ at 900 K, and the second set's often at heavier doping and lower temperature too. Those values hang on the gap, and on giving electrons and holes the same relaxation time. r²SCAN usually makes a gap too narrow. HSE06 gives these bands a gap of 1.47 eV.", "The bands have a gap of 1.14 eV, against a gap of 1.19 eV without spin–orbit coupling.", "Within 0.3 eV of their top, the valence bands have maxima at a point near k = (0.17, 0, −0.42) (2 valleys), at a point near k = (0, 0.05, 0) (one valley, 0.22 eV lower), at a point near k = (0, 0.4, 0) (2 valleys, 0.27 eV lower) and at Γ (one valley, 0.29 eV lower). Here k is in the reciprocal axes of the conventional cell. Valleys with a barrier of under 15 meV between them count as one. Where two bands cross, the interpolation can make the crossing look like a valley.", "The sums count the calculated bands' states within 1.2 eV of the band edges, with BoltzTraP2's limit on the Fermi function's argument (fd._FD_XMAX) set to 60. For the second set, our script finds the mean squared velocity at each energy in bins of 0.005 meV, on up to eight randomly shifted k-meshes.", "BoltzTraP2 interpolated the bands from 857 k-points that symmetry leaves distinct, and misses further points near the edges by about 1 meV. The crystal's lattice planes lie up to 11.9 Å apart, so each k-point near a band edge was put on a line of 16 across the zone, at right angles to those planes. As a check, the sums were repeated with lines of half as many, and with a Fourier series that is smoother from one line to the next, each time with other random shifts. That changes the given tables of Seebeck coefficients and conductivities by 3% or less, with a coefficient's size taken as at least 86 μV/K and at most 500.", "The undoped values hang on the gap, and the coefficient above all on the assumption that electrons and holes have the same relaxation time. At 600 K they hold only for a perfect crystal, since a real one's defects can outnumber so few carriers. At 300 K so few carriers cross the gap that they aren't given.", "The highest power factor is sought among the dopings of 10¹⁷ to 10²¹ per cm³ that give the coefficient the carriers' own sign, and leave the Fermi level within 0.5 eV of the gap. At 900 K it is still rising at one of those limits."]}, "run_times": {"this_property": ["r²SCAN single point (20 atoms, 20 k-points): 14 s on 4 vCPUs (AMD EPYC).", "r²SCAN single point (20 atoms, 84 k-points): 10 s on 16 vCPUs (AMD EPYC).", "r²SCAN single point with band energies, 3 runs (20 atoms, 20 k-points): from 10 s (bands at 24 k-points) to 18 s (bands at 66 k-points) on 16 vCPUs (AMD EPYC), summing to 39 s.", "r²SCAN+SOC single point with band energies, 7 runs (20 atoms, 20 k-points): from 43 s (bands at 28 k-points) to 6.9 min (bands at 156 k-points) on 16 vCPUs, summing to 26 min.", "BoltzTraP2, band interpolation and Boltzmann transport, 3 runs (20 atoms, 17 bands): from 7 s (437 irreducible k-points) to 25 s (857 irreducible k-points) on 4 vCPUs (AMD EPYC), summing to 44 s.", "BoltzTraP2, band interpolation and search for valleys (20 atoms, 17 bands, 241 irreducible k-points): 3 s on 4 vCPUs (AMD EPYC).", "Together these used 7.3 vCPU-hours."]}}